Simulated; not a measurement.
{"formula": "ZrOs2", "space_group": "P6_3/mmc", "property": "surface energy and work function", "of": {"face": "(0 0 0 1)", "termination": "half a plane of Os, with Zr at 0.58 Å beneath it as cut"}, "method": {"name": "r²SCAN on a slab", "program": "dft", "known_error": "In our r²SCAN tests, work functions were 0.2 eV too low on average and up to 0.7 (37 faces of 16 crystals), and five elements' mean surface energies within 21% of measurement; compounds' are untested."}, "notes": ["The surface stress is rough: in our test on one face of a metal, it went from 0.8 to 1.9 N/m with the mesh and the thickness.", "The cut leaves half of one plane on each side, and a face that ends in a whole plane can have very different values.", "The cut breaks 38.5 Zr–Os (3.06 to 3.08 Å), 12.8 Os–Os (2.65 Å) and 12.8 Zr–Zr (3.21 Å) bonds per nm², for the two new faces together.", "The slab is bare and stoichiometric. A learned potential (PET-OMat) chose its cut and starting positions, from which r²SCAN relaxed it. A reconstruction may have been missed, and no other thickness was tried.", "The values leave out spin–orbit coupling."], "caution": "The crystal's structure or ground state is in some doubt; see the notes after the results.", "structure": {"cell": {"a": 5.197, "c": 8.585}, "sites": [["Zr", "4f", "1/3", "2/3", 0.0672], ["Os", "2a", 0, 0, 0], ["Os", "6h", 0.8277, 0.6554, 0.25]], "relaxed_in": "r²SCAN", "starting_structure": "a measured one from the Crystallography Open Database", "slab": {"atoms": 48, "thickness_A": 17.2, "surface_cell": {"a": 5.2, "b": 9.0, "gamma": 90.0}}}, "values": {"surface_energy_J_per_m2": 2.96, "work_function_eV": 3.28, "tensile_surface_stress_averaged_over_directions_N_per_m": 1.6, "outer_atoms_move_out_from_slab_middle_A": {"Os": -0.23}}, "ground_state": {"method": "r²SCAN", "program": "dft", "energy_above_hull_meV_per_atom": 0, "magnetic_order": "none"}, "notes_on_the_results": {"notes": ["Another cut of this face gives 2.91 J/m², as the mean of its two sides.", "Another cut of this face gives 2.96 J/m², as the mean of its two sides.", "The remaining notes are on the crystal's structure and ground state.", "Learned potentials relaxed some other structures of this formula and put them higher, and DFT didn't calculate them, so one may still be lower."]}, "run_times": {"this_property": ["The learned potential PET-OMat, first guess at the structure, which DFT may not use (12 atoms): 9 s on 4 vCPUs (AMD EPYC).", "The learned potential PET-OMat, screening and relaxations of candidate slabs, 3 runs (at most 112 atoms): from 49 s (1 face) to 3.1 min (12 faces) on 16 vCPUs (AMD EPYC), summing to 5.2 min.", "r²SCAN relaxation in a fixed cell (48 atoms, 21 k-points, cell with vacuum, 6 steps): 3.2 min on 16 vCPUs (AMD EPYC).", "r²SCAN relaxation in a fixed cell, 2 runs (cell with vacuum): 72 s (24 atoms, 49 k-points, 7 steps) and 2.0 min (36 atoms, 35 k-points, 6 steps) on 4 vCPUs (Intel Xeon 6975P-C).", "r²SCAN single point, 6 runs: from 19 s (12 atoms, 968 k-points) to 2.9 min (36 atoms, 77 k-points, cell with vacuum) on 4 vCPUs, summing to 12 min.", "r²SCAN relaxation in a fixed cell, 2 runs (48 atoms, 28 k-points, cell with vacuum, 7 steps): 90 s to 2.5 min each on 16 vCPUs.", "r²SCAN single point, 3 runs: from 39 s (24 atoms, 528 k-points) to 99 s (48 atoms, 66 k-points, cell with vacuum) on 16 vCPUs (AMD EPYC), summing to 3.5 min.", "Together these used 5.3 vCPU-hours.", "These runs were for 5 cuts of its faces together."]}}